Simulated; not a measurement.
{"formula": "Na3Hg2", "space_group": "P4_2/mnm", "property": "Bader charges", "method": {"name": "r²SCAN, with Bader's analysis of the density", "program": "our DFT code", "known_error": "In our tests on over 100 crystals, our DFT code's and VASP's mean charges of an element differed by 0.01 e in the median, and by about 0.3 e at most, in perchlorates, where our DFT code's match a calculation with all the electrons."}, "notes": ["A Bader charge is not an oxidation state: in a salt it's usually smaller, and in an alloy it also counts how the atoms share the space.", "Our own script averages the atoms' charges, and gives any maximum of the density on a bond between two like atoms of a non-metal or metalloid to those atoms.", "Electrons between the atoms, as in an electride, count as an atom's unless the density has a maximum there.", "The values leave out spin–orbit coupling."], "values": {"mean_charges_e": {"Na": 0.75, "Hg": -1.12}, "mean_basin_volumes_Å3": {"Na": 11.7, "Hg": 50.1}}, "structure": {"cell": {"a": 8.849, "c": 6.914}, "sites": [["Na", "4c", 0, 0.5, 0], ["Na", "4f", 0.1251, 0.1251, 0], ["Na", "4g", 0.3468, 0.6532, 0], ["Hg", "8j", 0.3422, 0.3422, 0.2159]], "relaxed_in": "r²SCAN", "starting_structure": "a calculated one from the Materials Project"}, "ground_state": {"method": "r²SCAN", "program": "our DFT code", "energy_above_hull_meV_per_atom": 53, "magnetic_order": "none"}, "notes_on_the_results": {"notes": ["The remaining notes are on the crystal's structure and ground state.", "The crystal lies 53 meV per atom above another structure of this formula, a measured one (COD 2209338) in space group P4_2/mnm too but with its atoms arranged differently."]}, "run_times": {"this_property": ["Our DFT code, r²SCAN single point with Bader charges (20 atoms, 160 k-points): 30 s on 16 vCPUs (AMD EPYC)."]}}